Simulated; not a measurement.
{"material": "Hf0.75Zr0.25O2 with Ca on 6.25% of the cation sites and compensating vacancies on 3.12% of the O sites, stress-free", "series": ["Fluorite oxides with 2 Ca on cation sites and 2 anion vacancies, in a cell of 32 formula units, stress-free: the host changes", "Hf0.75Zr0.25O2 with 2 X on cation sites and 2 anion vacancies, in a cell of 32 formula units, stress-free: the element X changes", "Hf0.75Zr0.25O2 with n Ca on cation sites and n anion vacancies, in a cell of 32 formula units, stress-free: the number n changes"], "method": "Plane-wave PAW DFT in our DFT code, with static nuclei, in a neutral periodic cell of 32 formula units, Hf23Zr7Ca2O62. Structures were searched with the learned potential PET-MAD, which also proposed the steps, and relaxed on r²SCAN+rVV10's forces at the k-point (¼, ¼, ¼). Values in r²SCAN, PBEsol and LDA are each relaxed again in that functional, on its own lattice, and HSE06's are single points on the r²SCAN+rVV10 structures. Energies, gaps and charges are taken on four k-points that include Γ, after a search for lower electronic states, which also tries spin in the main method, and in the others if the gap is narrow. A gap is between the last filled and the first empty level there, a defect's included. The smooth cutoff is centred at 570 eV, or 510 eV in HSE06. The cell's edges are free and its angles held. The polar phase's long axis is a, its polar and spacer layers alternate along b, and its polar axis is c. Space groups are those of the pure oxides. The starting state was tested for a plateau by relaxing its atoms further, towards 0.001 eV/Å, and then its cell if they moved, and any fall of over 0.5 meV per formula unit was kept. The reversed states and any minimum on a route weren't tested so. The cations are in one fixed quasi-random arrangement. Coordinations are Hoppe's effective ones, with their weighted bond lengths. The dopants' and vacancies' sites aren't searched again in the reversed state, so it can differ in energy. Uniform reversal is a climbing elastic band on which the rows of anions along c are held in step, as is the ions' net shift along a and b. The atoms are otherwise free. A barrier is its top over the starting state. That top wasn't tested for a second unstable direction, so a lower way may lie beside it. The polarisation is half the charge that a reversal moves along c, by Berry phases. Those phases, and the images' and the reversed state's energies, are at (¼, ¼, ¼). The steepest slope is the field along c at which the band's own path would run downhill throughout. Nothing is relaxed in a field, so it only estimates the intrinsic coercive field. Real films switch by nuclei and moving walls, at lower fields. The free path holds no atoms, and its barrier depends on the cell's size. It was searched with PET-MAD, on which its way between the saddles rests. The other methods have only the saddle that is highest in the main one.", "known_errors": ["The checks against measurements give mean differences, for r²SCAN+rVV10 unless another method is named. Our marks were set beforehand. A value's is in brackets, and changes between compositions or stresses have to be within 50% of their size, with 80% going the right way.", "The polarisation by the tetragonal route, against spontaneous ones inferred from Y-doped HfO2 films: 12% off on 3 values (mark 20%). This met our marks.", "That polarisation, against √3 times the remanent one of (111) HfO2 films with Ce, Y or Zr: 2.1 times as large on 5 values (mark 20%); the changes are 46% off; 2 of 2 go the right way. This missed our marks. A remanent value counts only the part of a film that is polar and switches.", "The steepest slope of a uniform reversal's energy against its polarisation, on the route where it's least, against the coercive fields along c of (111) HfO2 films with Ce, Y or Zr: 7.7 times as large on 5 values (mark 50%). This missed our marks. Films switch by nuclei and moving walls.", "Barriers have no measured values. Other dopants weren't checked, nor the effects of vacancies or strain.", "VASP's r²SCAN+rVV10 differs by 4% on 22 barriers (of 74 meV per formula unit on average).", "In undoped crystals, on 24 barriers (of 106 meV per formula unit on average), the differences from the RPA are 5% for r²SCAN+rVV10, 7% for r²SCAN, 5% for PBEsol, 9% for LDA and 12% for HSE06.", "The free path is searched twice, the second time harder, and the lower sound one is kept. ", "Our DFT code warns that the Berry phases' mesh is coarse, but 2×2×4 k-points changed 15 polarisations by 0.3% at most.", "Another quasi-random arrangement of the dopants changed 48 uniform barriers by 11% on average, and 37 meV per formula unit at most."], "starting_state": {"r²SCAN+rVV10": {"a_b_c_A": [5.249, 5.033, 5.093], "volume_per_cation_site_A3": 33.63, "by_element": {"Ca": {"coordination": 5.9, "bond_A": 2.305, "bader_charge_e": 1.58}, "Hf": {"coordination": 6.6, "bond_A": 2.127, "bader_charge_e": 2.72}, "Zr": {"coordination": 6.4, "bond_A": 2.131, "bader_charge_e": 2.68}, "O": {"coordination": 3.4, "bond_A": 2.132, "bader_charge_e": -1.36}}, "mean_anion_shifts_from_fluorite_A": {"tetragonal_along_a": 0.336, "polar_along_c": 0.267, "antipolar_along_c": 0.267}}, "gap_eV": {"r²SCAN+rVV10": 3.92, "HSE06": 5.07}}, "uniform_reversal": {"by the tetragonal structure": {"motion": "The threefold oxygens go back through their fluorite sites, and the same layers end polar.", "barrier_meV_per_formula_unit": {"r²SCAN+rVV10": 53.4, "r²SCAN": 51.2, "PBEsol": 48.7, "HSE06": 48.2}, "polarisation_uC_per_cm2": {"r²SCAN+rVV10": 44.6, "r²SCAN": 43.3, "PBEsol": 45.2, "LDA": 46.9}, "steepest_slope_as_a_field_there_and_back_MV_per_cm": {"r²SCAN+rVV10": [13.7, 10.0], "r²SCAN": [13.6, 9.6], "PBEsol": [13.0, 9.6], "LDA": [12.1, 12.1]}, "reversed_state's_energy_meV_per_formula_unit": {"r²SCAN+rVV10": 40.4, "r²SCAN": 38.7, "PBEsol": 36.1, "LDA": 36.8}, "r²SCAN+rVV10": {"tetragonal_minimum": "a distorted one, in which only 36% of the Hf and Zr that could have eight bonds keep them", "anions'_mean_travel_against_the_cations_A": 0.493, "effective_charge_of_an_anion_over_that_travel_e": -1.96, "images": {"charge_switched_uC_per_cm2": [0.0, 5.9, 13.1, 21.7, 29.9, 38.1, 44.5, 50.8, 59.1, 68.9, 76.0, 83.1, 89.1], "energy_meV_per_formula_unit": [0.0, 10.3, 29.3, 35.4, 30.2, 17.3, 6.5, 14.2, 32.6, 50.3, 53.6, 50.2, 40.4], "largest_force_left_eV_per_A": 0.05}}, "top": {"r²SCAN+rVV10": {"a_b_c_A": [5.209, 5.08, 5.101], "volume_per_cation_site_A3": 33.74, "by_element": {"Ca": {"coordination": 6.5, "bond_A": 2.32, "bader_charge_e": 1.59}, "Hf": {"coordination": 6.4, "bond_A": 2.122, "bader_charge_e": 2.73}, "Zr": {"coordination": 6.6, "bond_A": 2.141, "bader_charge_e": 2.69}, "O": {"coordination": 3.3, "bond_A": 2.132, "bader_charge_e": -1.37}}, "mean_anion_shifts_from_fluorite_A": {"tetragonal_along_a": 0.3, "polar_along_c": -0.147, "antipolar_along_c": -0.131}}, "gap_eV": {"r²SCAN+rVV10": 4.27, "HSE06": 5.39}}}, "with the layers changing roles": {"motion": "The spacer layers turn polar as the polar ones turn into spacers. Halfway is the Pbcn structure, or the tetragonal one where the antipolar shift vanishes.", "barrier_meV_per_formula_unit": {"r²SCAN+rVV10": 64.1, "r²SCAN": 63.0, "PBEsol": 60.9, "LDA": 60.7, "HSE06": 59.4}, "polarisation_uC_per_cm2": {"r²SCAN+rVV10": 46.6, "r²SCAN": 44.6, "PBEsol": 46.9, "LDA": 49.2}, "steepest_slope_as_a_field_there_and_back_MV_per_cm": {"r²SCAN+rVV10": [9.7, 5.1], "r²SCAN": [10.0, 5.3], "PBEsol": [9.4, 4.3], "LDA": [9.0, 3.7]}, "reversed_state's_energy_meV_per_formula_unit": {"r²SCAN+rVV10": 45.3, "r²SCAN": 43.8, "PBEsol": 45.5, "LDA": 49.3}, "antipolar_shift_near_halfway_A": {"r²SCAN+rVV10": 0.03, "r²SCAN": 0.06, "PBEsol": 0.03, "LDA": 0.03}, "r²SCAN+rVV10": {"anions'_mean_travel_against_the_cations_A": 0.515, "effective_charge_of_an_anion_over_that_travel_e": -1.96, "images": {"charge_switched_uC_per_cm2": [0.0, 1.4, 3.0, 8.2, 13.7, 20.0, 26.9, 34.7, 44.2, 53.6, 61.5, 68.4, 75.2, 81.5, 87.6, 93.2], "energy_meV_per_formula_unit": [0.0, 0.5, 1.7, 10.2, 21.5, 31.3, 37.4, 39.2, 40.3, 51.1, 61.0, 64.1, 60.8, 54.5, 48.5, 45.3], "largest_force_left_eV_per_A": 0.06}}, "top": {"r²SCAN+rVV10": {"a_b_c_A": [5.212, 5.082, 5.087], "volume_per_cation_site_A3": 33.69, "by_element": {"Ca": {"coordination": 6.3, "bond_A": 2.314, "bader_charge_e": 1.58}, "Hf": {"coordination": 6.3, "bond_A": 2.123, "bader_charge_e": 2.73}, "Zr": {"coordination": 6.3, "bond_A": 2.126, "bader_charge_e": 2.69}, "O": {"coordination": 3.3, "bond_A": 2.131, "bader_charge_e": -1.37}}, "mean_anion_shifts_from_fluorite_A": {"tetragonal_along_a": 0.285, "polar_along_c": -0.104, "antipolar_along_c": 0.135}}, "gap_eV": {"r²SCAN+rVV10": 4.13, "HSE06": 5.25}}}, "across the cation planes": {"motion": "The threefold oxygens go on through a plane of cations, by the Pbcm structure. That moves charge the opposite way to the other two routes.", "barrier_meV_per_formula_unit": {"r²SCAN+rVV10": 147.0, "r²SCAN": 156.3, "PBEsol": 147.3, "LDA": 146.8, "HSE06": 172.6}, "polarisation_uC_per_cm2": {"r²SCAN+rVV10": 64.4, "r²SCAN": 65.2, "PBEsol": 64.1, "LDA": 64.3}, "steepest_slope_as_a_field_there_and_back_MV_per_cm": {"r²SCAN+rVV10": [18.6], "r²SCAN": [19.4, 19.3], "PBEsol": [18.8, 18.8], "LDA": [19.2, 19.2]}, "reversed_state's_energy_meV_per_formula_unit": {"r²SCAN+rVV10": -3.2, "r²SCAN": -3.2, "PBEsol": -2.5, "LDA": -3.0}, "r²SCAN+rVV10": {"anions'_mean_travel_against_the_cations_A": 0.699, "effective_charge_of_an_anion_over_that_travel_e": -2.0, "images": {"charge_switched_uC_per_cm2": [0.0, 7.3, 17.2, 29.9, 45.9, 64.0, 82.2, 98.5, 111.4, 121.4, 128.8], "energy_meV_per_formula_unit": [0.0, 8.0, 39.3, 87.4, 130.3, 147.0, 129.9, 86.0, 37.7, 5.0, -3.2], "largest_force_left_eV_per_A": 0.04}}, "top": {"r²SCAN+rVV10": {"a_b_c_A": [5.282, 4.988, 5.011], "volume_per_cation_site_A3": 33.01, "by_element": {"Ca": {"coordination": 5.3, "bond_A": 2.295, "bader_charge_e": 1.59}, "Hf": {"coordination": 6.1, "bond_A": 2.111, "bader_charge_e": 2.71}, "Zr": {"coordination": 6.0, "bond_A": 2.121, "bader_charge_e": 2.66}, "O": {"coordination": 3.1, "bond_A": 2.108, "bader_charge_e": -1.36}}, "mean_anion_shifts_from_fluorite_A": {"tetragonal_along_a": 0.341, "polar_along_c": 0.605, "antipolar_along_c": 0.605}}, "gap_eV": {"r²SCAN+rVV10": 3.85, "HSE06": 4.91}}}}, "easiest_uniform_route": {"r²SCAN+rVV10": "by the tetragonal structure", "r²SCAN": "by the tetragonal structure", "PBEsol": "by the tetragonal structure", "HSE06": "by the tetragonal structure"}, "lowest_free_path_found": {"search": "PET-MAD relaxed 14 paths, towards 3 reversed states. The one that was kept, by its r²SCAN+rVV10 top, began as the route across the cation planes, taken by single rows of oxygen. It has 7 high summits in PET-MAD, of which r²SCAN+rVV10 refined 1.", "barrier_meV_per_formula_unit": {"r²SCAN+rVV10": 26.1, "r²SCAN": 30.9, "PBEsol": 27.9, "LDA": 26.6, "HSE06": 36.6}, "PET-MAD": {"deepest_well_on_the_way_under_both_polar_states_meV_per_formula_unit": 13}, "r²SCAN+rVV10": {"barrier_eV_per_cell": 0.84, "barrier_over_the_lowest_uniform_one": 0.49, "rows_of_oxygen_at_the_top": {"under a fifth of the way": 4, "on their way": 3, "over four fifths of the way": 1}}, "top": {"r²SCAN+rVV10": {"a_b_c_A": [5.237, 5.002, 5.088], "volume_per_cation_site_A3": 33.32, "by_element": {"Ca": {"coordination": 5.7, "bond_A": 2.304, "bader_charge_e": 1.59}, "Hf": {"coordination": 6.6, "bond_A": 2.124, "bader_charge_e": 2.72}, "Zr": {"coordination": 6.5, "bond_A": 2.138, "bader_charge_e": 2.68}, "O": {"coordination": 3.3, "bond_A": 2.13, "bader_charge_e": -1.36}}, "mean_anion_shifts_from_fluorite_A": {"tetragonal_along_a": 0.334, "polar_along_c": 0.486, "antipolar_along_c": 0.489}}, "gap_eV": {"r²SCAN+rVV10": 4.11, "HSE06": 5.26}}}, "changes": {"from": "Hf0.75Zr0.25O2, stress-free", "the barrier to uniform reversal by the tetragonal structure, in meV per formula unit": {"r²SCAN+rVV10": -20.0, "r²SCAN": -21.3, "PBEsol": -20.4, "HSE06": -21.5, "methods_agree_on_the_sign": "yes"}, "the barrier to uniform reversal with the layers changing roles, in meV per formula unit": "Not compared, as the two cases' bands pass by different structures halfway.", "the barrier to uniform reversal across the cation planes, in meV per formula unit": {"r²SCAN+rVV10": -10.8, "r²SCAN": -15.3, "PBEsol": -14.0, "LDA": -10.3, "HSE06": -18.1, "methods_agree_on_the_sign": "yes"}, "the barrier on the lowest free path found, in meV per formula unit": {"r²SCAN+rVV10": -32.6, "r²SCAN": -32.4, "PBEsol": -30.2, "LDA": -31.1, "methods_agree_on_the_sign": "yes"}, "the polarisation that reverses by the tetragonal structure, in μC/cm²": {"r²SCAN+rVV10": -9.2, "r²SCAN": -8.8, "PBEsol": -9.2, "LDA": -9.8, "methods_agree_on_the_sign": "yes"}, "the polarisation that reverses across the cation planes, in μC/cm²": {"r²SCAN+rVV10": -3.4, "r²SCAN": -3.7, "PBEsol": -3.2, "LDA": -2.8, "methods_agree_on_the_sign": "yes"}}, "r²SCAN+rVV10_structure_at_the_top_by_the_tetragonal_structure": {"cell_A": [[10.417, 0.0, 0.0], [0.0, 10.161, 0.0], [0.0, 0.0, 10.201]], "fractional_positions": {"Ca": "0.9779 0.0056 0.0257; 0.2525 0.5062 0.2786", "Hf": "0.9892 0.0075 0.5350; 0.0100 0.2546 0.7790; 0.9827 0.5040 0.5225; 0.0086 0.7573 0.2760; 0.2631 0.0028 0.7730; 0.2256 0.2286 0.0136; 0.2359 0.2462 0.5261; 0.2676 0.5037 0.7866; 0.2325 0.7356 0.5244; 0.4859 0.0137 0.0300; 0.5056 0.2425 0.2847; 0.4991 0.2516 0.7743; 0.5166 0.5224 0.0111; 0.4889 0.5071 0.5192; 0.5097 0.7413 0.2725; 0.4996 0.7448 0.7591; 0.7628 0.0127 0.2859; 0.7594 0.0366 0.7730; 0.7297 0.2480 0.0365; 0.7360 0.2518 0.5288; 0.7659 0.5207 0.7793; 0.7541 0.7557 0.0408; 0.7462 0.7594 0.5292", "Zr": "0.0149 0.2423 0.2771; 0.9904 0.5099 0.0347; 0.0244 0.7281 0.7742; 0.2499 0.0011 0.2709; 0.2374 0.7438 0.0339; 0.4852 0.0019 0.5201; 0.7581 0.5069 0.2806", "O": "0.1328 0.1195 0.1476; 0.1013 0.0998 0.3921; 0.1427 0.1055 0.6424; 0.1134 0.1154 0.8885; 0.1019 0.3618 0.1176; 0.1573 0.3427 0.3778; 0.0686 0.3468 0.6121; 0.1661 0.3524 0.8637; 0.1283 0.6225 0.1443; 0.0969 0.6223 0.4071; 0.1372 0.6035 0.6546; 0.1242 0.6066 0.9009; 0.0991 0.8621 0.1373; 0.1717 0.8528 0.3755; 0.0792 0.8489 0.6218; 0.1605 0.8547 0.8699; 0.3785 0.1615 0.1459; 0.3529 0.1329 0.4024; 0.3903 0.1293 0.6535; 0.3577 0.1320 0.8978; 0.4136 0.3868 0.3795; 0.3292 0.3838 0.6353; 0.4060 0.3909 0.8979; 0.3944 0.6273 0.1413; 0.3685 0.6531 0.4067; 0.3850 0.6250 0.6515; 0.3714 0.6420 0.8970; 0.3335 0.9075 0.1044; 0.4221 0.9057 0.3489; 0.3348 0.8821 0.6198; 0.4399 0.9049 0.8587; 0.6274 0.1099 0.1537; 0.6088 0.1131 0.4036; 0.6332 0.1274 0.6504; 0.6064 0.1275 0.8997; 0.5637 0.3620 0.1286; 0.6655 0.3511 0.3717; 0.5747 0.3620 0.6270; 0.6570 0.3889 0.8879; 0.6444 0.6154 0.1439; 0.6044 0.6060 0.3886; 0.6385 0.6220 0.6422; 0.6232 0.6522 0.8906; 0.5830 0.8534 0.1019; 0.6620 0.8537 0.3714; 0.5895 0.8668 0.6288; 0.7944 0.8953 0.9005; 0.8664 0.1509 0.1598; 0.8588 0.1381 0.4107; 0.8887 0.1445 0.6537; 0.8538 0.1668 0.8949; 0.8282 0.4044 0.1074; 0.9156 0.3993 0.3615; 0.8190 0.4077 0.6157; 0.9244 0.4176 0.8544; 0.8883 0.6367 0.1627; 0.8477 0.6321 0.4126; 0.8892 0.6428 0.6553; 0.8749 0.6503 0.9109; 0.8431 0.8829 0.1578; 0.9105 0.8896 0.3924; 0.8328 0.9072 0.6324"}}, "run_times": ["tighter r²SCAN+rVV10 relaxations of the phases in our DFT code, 13 runs (94 atoms): 62 to 217 s each on 8 vCPUs (AMD EPYC 9755).", "one route's r²SCAN+rVV10 relaxations and elastic bands in our DFT code, with starts and steps from PET-MAD, 4 runs (94 atoms): 812 to 1,916 s each on 8 vCPUs (AMD EPYC 9755, Intel Xeon 6975P-C).", "a search for paths with PET-MAD, and its r²SCAN+rVV10 saddles in our DFT code, 2 runs (94 atoms): 871 to 1,505 s each on 16 vCPUs (Intel Xeon 6975P-C).", "r²SCAN+rVV10 single points in our DFT code, with a search for lower electronic states and Bader charges (94 atoms): 2,244 s on 8 vCPUs (AMD EPYC 9755).", "the phases, bands and saddle relaxed again in r²SCAN, in our DFT code, with steps from PET-MAD (94 atoms): 2,341 s on 8 vCPUs (Intel Xeon 6975P-C).", "tighter r²SCAN relaxations of the phases in our DFT code (94 atoms): 232 s on 8 vCPUs (AMD EPYC 9755).", "r²SCAN single points in our DFT code, with a search for lower electronic states (94 atoms): 775 s on 8 vCPUs (AMD EPYC 9755).", "the phases, bands and saddle relaxed again in PBEsol, in our DFT code, with steps from PET-MAD (94 atoms): 1,292 s on 8 vCPUs (AMD EPYC 9755).", "tighter PBEsol relaxations of the phases in our DFT code (94 atoms): 193 s on 8 vCPUs (AMD EPYC 9755).", "PBEsol single points in our DFT code, with a search for lower electronic states (94 atoms): 247 s on 8 vCPUs (AMD EPYC 9755).", "the phases, bands and saddle relaxed again in LDA, in our DFT code, with steps from PET-MAD (94 atoms): 1,523 s on 8 vCPUs (AMD EPYC 9755).", "tighter LDA relaxations of the phases in our DFT code (94 atoms): 189 s on 8 vCPUs (AMD EPYC 9755).", "LDA single points in our DFT code, with a search for lower electronic states (94 atoms): 387 s on 8 vCPUs (AMD EPYC 9755).", "HSE06 single points in our DFT code, with a search for lower electronic states (94 atoms): 70 s on one H100.", "r²SCAN+rVV10 single points in our DFT code, with a search for lower electronic states and Berry phases (94 atoms): 2,599 s on 8 vCPUs (AMD EPYC 9755).", "r²SCAN single points in our DFT code, with a search for lower electronic states and Berry phases (94 atoms): 2,572 s on 8 vCPUs (AMD EPYC 9755).", "PBEsol single points in our DFT code, with a search for lower electronic states and Berry phases (94 atoms): 752 s on 8 vCPUs (AMD EPYC 9755).", "LDA single points in our DFT code, with a search for lower electronic states and Berry phases (94 atoms): 860 s on 8 vCPUs (AMD EPYC 9755).", "r²SCAN+rVV10 single points in our DFT code, with a search for lower electronic states, 2 runs (94 atoms): 263 to 395 s each on 8 vCPUs (AMD EPYC 9755)."]}